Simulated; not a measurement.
{"formula": "Cd(CH4N2S)2(SCN)2·2H2O", "space_group": "P-1", "property": "point defect", "of": {"defect": "Li on Cd's site"}, "method": {"name": "r²SCAN+rVV10 supercell at one k-point, searched from several starting structures in PBEsol, corrected for its size, and set against HSE06's band edges", "program": "VASP 6.6.1, with our DFT code for the band edges and the permittivity, and pydefect 0.10.1 for the correction", "known_error": "Twenty-four acceptors' levels were 0.26 eV from measured ones on average, and mostly too deep; formation energies were 0.5 eV off for Schottky and Frenkel pairs, nearly all in halides, and a like calculation of neutral oxygen vacancies was 0.8 eV off."}, "notes": ["Charges from +1 to −1 were calculated, in a supercell of 116 atoms whose images lie 10.3 Å apart. There, at one mean-value k-point, away from Γ, VASP relaxed eight defect structures with PBEsol, and then, with r²SCAN+rVV10, the best at each charge that the defect held. A relaxation stops, often at its first step in the second functional, once it is predicted to gain under 4 meV more in the first or 8 meV in the second, and that gain is counted. One that runs out of steps may have up to 50 meV left. The size correction (after Kumagai and Oba) uses a static permittivity of 4.7 to 6.5 by axis.", "Only the nearest neighbours are listed, so longer bonds may be left out.", "The remaining notes are on the crystal's structure and ground state.", "The gap in r²SCAN+rVV10 is typically 20 to 30% too narrow, by our tests."], "caution": "Some of these results are doubtful; see the notes after them.", "values": {"stable_charges": null, "transition_levels": null, "formation_energy_with_fermi_level_at_valence_band_top_eV": null, "formation_energy_with_fermi_level_in_mid_gap_eV": null}, "structure": {"cell": {"a": 5.76, "b": 7.15, "c": 8.66, "alpha": 75.14, "beta": 77.95, "gamma": 89.74}, "sites": [["Cd", "1a", 0, 0, 0], ["C", "2i", 0.0767, 0.2039, 0.5646], ["C", "2i", 0.4949, 0.2272, 0.0258], ["O", "2i", 0.3088, 0.5721, 0.6831], ["N", "2i", 0.1527, 0.8458, 0.4002], ["N", "2i", 0.1701, 0.3281, 0.4224], ["N", "2i", 0.3062, 0.1471, 0.0765], ["H", "2i", 0.0651, 0.3797, 0.3423], ["H", "2i", 0.2255, 0.9452, 0.2947], ["H", "2i", 0.2567, 0.7861, 0.4793], ["H", "2i", 0.2858, 0.593, 0.7922], ["H", "2i", 0.3061, 0.4312, 0.6999], ["H", "2i", 0.3475, 0.3639, 0.39], ["S", "2i", 0.2424, 0.6621, 0.0414], ["S", "2i", 0.2591, 0.1133, 0.6981]], "relaxed_in": "r²SCAN+rVV10", "starting_structure": "a measured one from the Crystallography Open Database"}, "ground_state": {"method": "r²SCAN+rVV10", "program": "our DFT code", "energy_above_hull_meV_per_atom": 88, "magnetic_order": "none"}, "notes_on_the_results": {"notes": ["The band edges are HSE06's, by our DFT code, 4.7 eV apart. Aligned by the mean electrostatic potential, HSE06's valence-band top lies 0.42 eV below r²SCAN+rVV10's, and its conduction-band bottom 0.37 eV above r²SCAN+rVV10's, whose gap is 3.94 eV with the supercell's settings. Unless it is said below, a deep level stays put while those edges move, so its depth changes by that edge's shift.", "The defect's levels aren't settled, since at a charge of +1 a run didn't finish or didn't settle.", "The study goes on without counting those runs of the defect, so none of the numbers below is settled. That leaves no calculated state at a charge of +1, though one there may be stable. It may lie far lower, so any formation energy below may be far too high, and any charge beyond those that were calculated is a guess. As the Fermi level rises through the gap, the defect's charge goes from 0 to −1. (0/−1) lies 1.67 eV above the valence-band top and 3.06 eV below the conduction-band bottom: its hole traps itself on a single S (one with 1 C and 1 Li neighbours). That comes from the closed shell's own orbital, counted from the band edge, which avoids the self-interaction that spreads such a carrier. This level moves with that edge, so HSE06's shift is no part of its depth.", "At a charge of −1, it has 2 N at 2.15 Å and 4 S at 2.69 to 2.75 Å, where Cd had 2 N at 2.35 Å and 4 S at 2.65 to 2.77 Å. At a charge of 0 the defect has the trapped hole. 83% of its orbital is on one S. The S's bond to C, of 1.70 Å, lengthens by 0.03 Å, and its bond to Li, of 2.69 Å, lengthens by 0.59 Å. The S moves 0.46 Å relative to those neighbours.", "Formation energy, not settled: −0.08 eV with the Fermi level in mid-gap (0.62 eV at the valence-band top and −2.45 eV at the conduction-band bottom), with chemical potentials, counted from the elements at 0 K, of −2.66 eV for Li and −1.57 eV for Cd, in equilibrium with elemental C, elemental S, solid CdS from the Materials Project, solid C₃H₆N₆, solid (NH₄)₂S₅ from the Materials Project, solid NH₄CH₂O₂N from the Materials Project and solid Li₂(CH₄ON₂)₃(SO₄) from the Materials Project. By these energies the crystal can't form from H₂, N₂ and O₂ at 1000 K and 1 bar (−0.71 eV for H, −1.03 eV for N and −1.10 eV for O), so, of the growths that its competing phases allow, the one that needs the least of those gases is taken, whether or not it is the best. Where the energy is below zero, the defect would form until it had moved the Fermi level. These energies put the crystal 86 meV per atom above its competing phases of other formulas, so it is taken as level with them, which narrows the chemical potentials' range or fixes them.", "At a charge of 0 the defect can capture an electron from the conduction-band bottom, which frees 3.06 eV. Its luminescence isn't settled, since its levels aren't, so these numbers are only for information. The atoms then move, by 4.3 amu^½ Å in mass-weighted distance, and give 0.75 eV to phonons, so the emission peaks at 2.31 eV. Of that relaxation, 0.24 eV is the correction for the cell's size, mostly for the ions' polarisation beyond it. The motion and its forces are only those within the cell. By the forces that set off that motion, the phonons' mean energy is 97 meV, and so the Huang–Rhys factor is 7.7. That makes the band 0.64 eV wide at half its height in the cold, and 0.65 eV at 300 K. The two states' parabolas cross 1.8 eV up, which is the classical barrier to capture without light. Any error in HSE06's gap passes into these energies.", "At a charge of +1 at least one starting structure didn't settle, or rearranged the whole cell, and is left out.", "The remaining notes are on the crystal's structure and ground state.", "Its volume ends 5% smaller than in the measured structure from which it began. The calculation leaves out thermal and zero-point expansion."]}, "run_times": {"this_property": ["Our DFT code, r²SCAN single point, 2 runs (29 atoms): 7 s (36 k-points) and 13 s (128 k-points) on 16 vCPUs (AMD EPYC).", "Our DFT code, r²SCAN single point with band energies, 4 runs (29 atoms, 36 k-points): from 8 s (bands at 45 k-points) to 11 s (bands at 71 k-points) on 16 vCPUs (AMD EPYC), summing to 38 s.", "Our DFT code, HSE06 single point with band energies (29 atoms, 18 k-points, bands at 5 k-points): 1.9 min on 16 vCPUs (AMD EPYC).", "Our DFT code, r²SCAN single point with band energies (29 atoms, 60 k-points, bands at 4 k-points): 8 s on 16 vCPUs (AMD EPYC).", "Our DFT code, r²SCAN DFPT Γ-point phonons, permittivity and Born charges with their ground state (29 atoms, 36 k-points, further k-points of its own for the field's response): 68 s on 16 vCPUs (AMD EPYC).", "pydefect, finite-size charge corrections, 14 runs: 1 to 6 s each on 4 vCPUs, summing to 41 s.", "Its runs, timed or not, include those on the perfect crystal, and any on an element, but not those behind its hull of competing phases."]}}